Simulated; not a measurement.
{"formula": "ScNi5", "space_group": "F-43m", "property": "electric field gradients and quadrupole couplings", "method": {"name": "r²SCAN", "program": "our DFT code", "known_error": "In our tests on 74 crystals, none a known magnet or with a U, 83 quadrupole couplings lay typically 10% from the measured ones, but small ones can be far off, and in four salts with nearly degenerate d orbitals Fe's Mössbauer splittings were mostly 1.6 to 3 times too large."}, "notes": ["The gradients are for atoms at rest. Vzz is the tensor's principal value of largest size. A coupling is the size of eQVzz/h, for the isotope's tabulated quadrupole moment Q (Stone, IAEA, INDC(NDS)-0833, 2021). A site's number counts its element's sites in the structure's order.", "The gradients are those of the magnetic state, whose order, uneven filling of the orbitals or slight distortion can give a site a gradient or an asymmetry that the structure's symmetry forbids. Where it makes a site's atoms differ, the largest is given. An NQR line leaves out the hyperfine field of that order, which would split it.", "The remaining notes are on the crystal's structure and ground state.", "r²SCAN can give a metal moments that are too large, or that the real one lacks, and can choose the wrong order."], "caution": "Some of these results are doubtful; see the notes after them.", "values": {"sites": {"Sc": {"Vzz_1e21_V_per_m2": 0.0}, "Ni1": {"Vzz_1e21_V_per_m2": 0.0}, "Ni2": {"Vzz_1e21_V_per_m2": -0.71, "asymmetry": 0.0, "Vzz_axis": "along ⟨111⟩", "isotope": "61Ni", "quadrupole_coupling_size_MHz": 2.77, "highest_NQR_line_MHz": 1.39}}}, "structure": {"cell": {"a": 6.636}, "sites": [["Sc", "4a", 0, 0, 0], ["Ni", "4c", 0.25, 0.25, 0.25], ["Ni", "16e", 0.6238, 0.6238, 0.6238]], "relaxed_in": "r²SCAN", "starting_structure": "a calculated one from the Alexandria database"}, "ground_state": {"method": "r²SCAN", "program": "our DFT code", "energy_above_hull_meV_per_atom": 41, "magnetic_order": "ferromagnetic"}, "notes_on_the_results": {"notes": ["By Löwdin's projections, Ni2's d orbitals hold 8.85 electrons, and dxy + dx²−y² − (dxz + dyz)/2 − dz² is +0.12, with z along the axis of Vzz. These counts move charge from anions to cations, so they compare only between sites with like neighbours, and to about 0.03 electron. A positive imbalance makes Vzz more positive, but uneven p orbitals, which aren't counted, often outweigh it.", "The gradient at Ni2 is less sure than the known error says. In our repeats of gradients over 0.3 × 10²¹ V/m² that passed our other checks, our DFT code's and VASP's sizes differed by over a quarter at 17 of 48 sites of Ni and 12 of 44 of Ir, against 4% of all others.", "The remaining notes are on the crystal's structure and ground state.", "Another structure of this formula, a measured one (COD 1523295) in space group P6/mmm, lies 28 meV per atom below the crystal."]}, "run_times": {"this_property": ["Our DFT code, r²SCAN single point with electric field gradients (6 atoms, 5,488 k-points, spin-polarised): 56 s on 16 vCPUs (AMD EPYC).", "Our DFT code, r²SCAN single point with electric field gradients (6 atoms, 14×14×14 k-mesh, spin-polarised): 1.9 min on 4 vCPUs (Intel Xeon).", "Our DFT code, r²SCAN single point (6 atoms, 12×12×12 k-mesh, spin-polarised): 84 s on 4 vCPUs (Intel Xeon).", "Together these used 28 vCPU-minutes."]}}